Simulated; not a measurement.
{"formula": "FeBO3", "space_group": "R-3c", "property": "the optical frequencies, with the atoms that move in each", "method": {"name": "lattice dynamics at Γ, starting from the crystal as relaxed in PBEsol", "program": "our DFT code", "run_in": "PBEsol", "as_run": ["Our DFT code calculated the vibrations at Γ by perturbation theory in PBEsol, for the relaxed crystal, in its magnetic order."], "in_general": "The harmonic frequencies at the zone centre of the primitive cell are calculated in the ground state's own method and magnetic order, for a metal or an insulator. They leave out the longitudinal shift, anharmonicity and the rest of the zone, so they can't show that a crystal is stable. Against 15 or more crystals' measurements, r²SCAN's and HSE06's highest frequency was typically 2 or 3% off, more if soft. Our DFT code gives the force constants, or VASP the forces on displaced atoms, from which our own scripts take them. The scripts impose the crystal's symmetry and the acoustic sum rule, and find the modes."}, "notes": ["Our DFT code calculated the vibrations at Γ by perturbation theory in PBEsol, for the relaxed crystal, in its magnetic order."], "values": {"lowest_optical_vibration_at_Γ_in_cm⁻¹": 203, "highest_vibration_at_Γ_without_the_longitudinal_shift_in_cm⁻¹": 1185}, "structure": {"cell": {"a": 4.609, "c": 14.345}, "sites": [["Fe", "6b", 0, 0, 0], ["B", "6a", 0, 0, 0.25], ["O", "18e", 0.2998, 0, 0.25]], "relaxed_in": "PBEsol", "starting_structure": "a measured one from the Crystallography Open Database"}, "notes_on_the_results": {"notes": ["Optical vibrations at Γ in cm⁻¹, each with the element that has the largest share of its kinetic energy: 203 (×2, 72% Fe), 205 (48% O), 245 (×2, 54% Fe), 252 (×2, 86% O), 302 (100% Fe), 323 (×2, 71% O), 347 (77% O), 358 (×2, 98% O), 382 (87% O), 437 (81% O), 592 (×2, 90% O), 608 (×2, 89% O), 631 (77% B), 670 (59% B), 901 (100% O), 908 (100% O), 1173 (×2, 74% B), 1185 (×2, 75% B). In a polar crystal these are the transverse frequencies.", "Each element's frequency in cm⁻¹, if one of its atoms moved in every primitive cell, all in step, with the other atoms held, as a root mean square over sites and directions: Fe 228, B 909 and O 557. The root mean square of all the frequencies at Γ, with the three acoustic ones as zero, is 602 cm⁻¹."]}, "run_times": {"this_calculation": ["Our DFT code, PBEsol DFPT Γ-point phonons with their ground state (10 atoms, 448 k-points, spin-polarised): 3.7 min on 16 vCPUs (AMD EPYC)."]}}